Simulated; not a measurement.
{"material": "Pt(001) on Sr-ended SrHfO₃(010) (orthorhombic perovskite structure)", "family": "metal films on oxides and halides", "design": {"metal": "Pt(001)", "substrate": "SrHfO3(010):Sr"}, "interface": "Pt(001) on Sr-ended SrHfO₃(010) (orthorhombic perovskite structure)", "metal_structure": "fcc", "model": "A clean film on a clean face, at 0 K. It is strained to a common cell with at least six of its atoms to a layer, and never to a smaller one or a multiple of that, even where the two lattices match, so it usually meets the face at many different sites. The work of adhesion is the work to part them, or twice the metal's surface energy if that is less. The contact angle follows from it by the Young–Dupré equation.", "method": "r²SCAN+rVV10 with PAW at 450 eV, in the DFT code. The learned potential PET-MAD searched for the face's reconstruction and the film's placing, and DFT relaxed the lowest that it found, with the ceramic's lower half held and the film's outer layers rigid. There is no dipole correction. Each material's crystal and surface energy, and an insulator's band edges, were calculated once beforehand, and aren't among this design's timed runs.", "check_against_measurements": {"summary": "The work of adhesion was compared with published wetting, mostly read at second hand (Harding 1970, Ogino 1973, Li 1992, Gladkikh 2015, and others). Nearly all is of liquid drops, whose works were divided by 0.78, the median ratio of the liquids' measured tensions to the calculated surface energies. On 46 pairs, changes were 0.73 J/m² off, against 0.84 for predicting none, but changes of substrate alone were no better than predicting none, and Fe, Co and Ni on silica came out about 1 J/m² too low. So the least change is supported only for a change of metal. A single contact angle, fitted to all pairs, does better, at 0.60. Pairs that reacted in the laboratory were left out, though some are allowed here, such as Ti on MgO. The angle was not scored, and the height and the barrier are unchecked. Three pairs that were found later, on Y₂O₃ and BaTiO₃, were missed by 0.4 to 0.6 J/m², and leave those figures nearly as they are. Only 16 of the listed crystals were compared, so the rest are unchecked, as are films of Sb, Bi and compounds.", "properties": {"work of adhesion": {"bar": "missed, with an error in a change of 0.73 J/m² where at most 0.45 was allowed, and 73% of signs right where 80% were needed", "least_change_taken_as_resolved": "0.8 J/m²"}}, "failed": {"a work of adhesion's change between two substrates": "an error in a change of 0.68 J/m², against a bar of 0.45 and 0.60 for predicting no change"}}, "warnings": ["This face's ending names its highest atoms, or an ionic crystal's highest cation, which needn't make up its whole outer plane."], "work_of_adhesion_J_per_m2": 1.51, "work_to_part_J_per_m2": 1.51, "work_to_part_before_sides_relax_J_per_m2": 2.16, "work_to_part_by_PET_MAD_J_per_m2": 1.08, "given_back_as_sides_relax_J_per_m2": {"film": 0.55, "ceramic": 0.1}, "contact_angle_degrees": 113, "metal_surface_energy_J_per_m2": 2.5, "ceramic_surface_energy_mean_of_both_faces_J_per_m2": 1.52, "first_layer_above_highest_ceramic_atom_angstrom": 2.38, "first_layer_to_nearest_ceramic_atom": {"Pt–Sr": {"least_angstrom": 2.89, "mean_angstrom": 3.08, "film_atoms": 9, "film_atoms_near_the_least": 9, "near_means_within_angstrom": 0.35}, "Pt–O": {"least_angstrom": 2.1, "mean_angstrom": 2.91, "film_atoms": 9, "film_atoms_near_the_least": 4, "near_means_within_angstrom": 0.35}, "Pt–Hf": {"least_angstrom": 3.98, "mean_angstrom": 4.75, "film_atoms": 9, "film_atoms_near_the_least": 4, "near_means_within_angstrom": 0.35}}, "in_the_top_angstrom_of_a_cell_of_the_bare_face": "2 O and 2 Sr", "area_angstrom2": 66.5, "film_principal_strains": [-0.0183, -0.0229], "angle_as_laid_between_film_shortest_in_plane_bond_and_face_shortest_repeat_degrees": 44.9, "k_mesh": [3, 3, 1], "electron_barrier_with_HSE06_edges_eV": 2.91, "ceramic_HSE06_gap_on_its_mesh_eV": 5.88, "barrier_range_over_the_middle_atoms_eV": 0.62, "barrier_definition": "The bulk's HSE06 conduction edge, lined up on the electrostatic potential at the slab's middle atoms, less the slab's r²SCAN+rVV10 Fermi level. The range is the span of those atoms' line-ups. That span is between single sites of a thin, relaxed slab, and isn't the mean's error. In 173 test designs the innermost atoms alone moved the mean by at most about 0.25 eV.", "bulk_HSE06_and_r2SCAN_edges_seconds_on_16_CPUs": 79, "crystals": ["SrHfO₃ is indexed in Pnma, with a = 5.781 Å, b = 8.139 Å, c = 5.754 Å, as DFT relaxed it. It started from the Materials Project's entry mp-3378, which PET-MAD relaxed first."], "structure_relaxed_by_PET_MAD": {"cell_angstrom": [[5.754, 5.781, 0.0], [-5.754, 5.781, 0.0], [0.0, 0.0, 25.922]], "elements": ["Sr", "Sr", "Sr", "Sr", "O", "O", "O", "O", "O", "O", "O", "O", "Hf", "Hf", "Hf", "Hf", "O", "O", "O", "O", "Sr", "Sr", "Sr", "Sr", "O", "O", "O", "O", "O", "O", "O", "O", "Hf", "Hf", "Hf", "Hf", "O", "O", "O", "O", "Pt", "Pt", "Pt", "Pt", "Pt", "Pt", "Pt", "Pt", "Pt", "Pt", "Pt", "Pt", "Pt", "Pt", "Pt", "Pt", "Pt", "Pt", "Pt", "Pt", "Pt", "Pt", "Pt", "Pt", "Pt", "Pt", "Pt", "Pt", "Pt", "Pt", "Pt", "Pt", "Pt", "Pt", "Pt", "Pt"], "positions_angstrom": [[-0.052, 5.851, 11.528], [-0.054, 0.139, 11.792], [-2.857, 2.979, 11.751], [2.911, 2.995, 11.755], [-0.256, 2.892, 11.828], [-0.259, 8.52, 11.832], [-2.584, 5.726, 11.829], [3.094, 5.722, 11.838], [1.655, 7.435, 9.975], [1.642, 1.645, 10.028], [-4.54, 4.549, 10.043], [1.256, 4.516, 9.933], [-2.909, 5.776, 9.809], [2.873, 5.774, 9.804], [0.01, 8.669, 9.809], [0.013, 2.878, 9.8], [-1.225, 1.233, 9.565], [-1.256, 7.032, 9.497], [-1.632, 4.145, 9.538], [4.127, 4.136, 9.56], [2.909, 8.519, 7.725], [-2.844, 8.519, 7.725], [-0.032, 5.629, 7.725], [-0.032, 11.41, 7.725], [2.471, 5.868, 7.725], [-3.282, 5.868, 7.725], [0.405, 8.758, 7.725], [0.405, 2.977, 7.725], [-1.515, 4.258, 6.043], [-1.515, 10.039, 6.043], [4.392, 7.149, 6.042], [-1.362, 7.149, 6.042], [0.056, 8.648, 5.801], [0.056, 2.867, 5.801], [-2.933, 5.758, 5.801], [2.821, 5.758, 5.801], [1.328, 10.22, 5.5], [1.328, 4.439, 5.5], [1.549, 7.33, 5.503], [-4.205, 7.33, 5.503], [1.888, 13.495, 14.57], [3.652, 11.564, 13.868], [-0.038, 15.243, 13.784], [-0.022, 11.556, 14.699], [1.894, 9.633, 14.581], [-1.953, 13.495, 14.602], [3.802, 15.411, 14.614], [5.718, 13.669, 13.834], [2.107, 17.334, 13.743], [1.779, 15.52, 16.412], [3.996, 13.301, 16.34], [5.838, 11.528, 15.412], [-0.02, 13.56, 16.49], [1.98, 11.561, 16.486], [3.982, 9.794, 16.364], [-2.021, 11.56, 16.49], [-0.02, 9.554, 16.494], [1.764, 7.578, 16.392], [1.908, 13.483, 18.459], [3.826, 11.556, 18.459], [-0.01, 15.41, 18.459], [-0.01, 11.556, 18.459], [1.908, 9.629, 18.459], [-1.928, 13.483, 18.459], [3.826, 15.41, 18.459], [5.744, 13.483, 18.459], [1.908, 17.337, 18.459], [1.908, 15.41, 20.422], [3.826, 13.483, 20.422], [5.744, 11.556, 20.422], [-0.01, 13.483, 20.422], [1.908, 11.556, 20.422], [3.826, 9.629, 20.422], [-1.928, 11.556, 20.422], [-0.01, 9.629, 20.422], [1.908, 7.702, 20.422]]}, "structure_relaxed_by_DFT": {"cell_angstrom": [[5.754, 5.781, 0.0], [-5.754, 5.781, 0.0], [0.0, 0.0, 25.922]], "elements": ["Sr", "Sr", "Sr", "Sr", "O", "O", "O", "O", "O", "O", "O", "O", "Hf", "Hf", "Hf", "Hf", "O", "O", "O", "O", "Sr", "Sr", "Sr", "Sr", "O", "O", "O", "O", "O", "O", "O", "O", "Hf", "Hf", "Hf", "Hf", "O", "O", "O", "O", "Pt", "Pt", "Pt", "Pt", "Pt", "Pt", "Pt", "Pt", "Pt", "Pt", "Pt", "Pt", "Pt", "Pt", "Pt", "Pt", "Pt", "Pt", "Pt", "Pt", "Pt", "Pt", "Pt", "Pt", "Pt", "Pt", "Pt", "Pt", "Pt", "Pt", "Pt", "Pt", "Pt", "Pt", "Pt", "Pt"], "positions_angstrom": [[-0.067, 5.865, 11.496], [-0.057, 0.173, 11.744], [-2.86, 2.998, 11.72], [2.908, 3.015, 11.722], [-0.28, 2.892, 11.812], [-0.282, 8.501, 11.818], [-2.558, 5.721, 11.816], [3.109, 5.727, 11.826], [1.637, 7.421, 9.976], [1.622, 1.633, 10.037], [-4.521, 4.534, 10.053], [1.276, 4.503, 9.946], [-2.907, 5.783, 9.79], [2.871, 5.782, 9.78], [0.01, 8.674, 9.79], [0.013, 2.888, 9.775], [-1.243, 1.256, 9.556], [-1.274, 7.053, 9.49], [-1.615, 4.166, 9.533], [4.142, 4.156, 9.56], [2.909, 8.519, 7.725], [-2.844, 8.519, 7.725], [-0.032, 5.629, 7.725], [-0.032, 11.41, 7.725], [2.471, 5.868, 7.725], [-3.282, 5.868, 7.725], [0.405, 8.758, 7.725], [0.405, 2.977, 7.725], [-1.515, 4.258, 6.043], [-1.515, 10.039, 6.043], [4.392, 7.149, 6.042], [-1.362, 7.149, 6.042], [0.056, 8.648, 5.801], [0.056, 2.867, 5.801], [-2.933, 5.758, 5.801], [2.821, 5.758, 5.801], [1.328, 10.22, 5.5], [1.328, 4.439, 5.5], [1.549, 7.33, 5.503], [-4.205, 7.33, 5.503], [1.887, 13.509, 14.514], [3.663, 11.57, 13.861], [-0.04, 15.276, 13.742], [-0.006, 11.544, 14.63], [1.909, 9.608, 14.533], [-1.947, 13.482, 14.548], [3.791, 15.411, 14.568], [5.715, 13.642, 13.813], [2.077, 17.337, 13.684], [1.811, 15.496, 16.381], [3.997, 13.302, 16.282], [5.87, 11.512, 15.468], [-0.008, 13.545, 16.427], [1.995, 11.552, 16.418], [3.987, 9.773, 16.311], [-1.993, 11.552, 16.433], [-0.008, 9.542, 16.429], [1.798, 7.582, 16.354], [1.921, 13.47, 18.366], [3.839, 11.543, 18.366], [0.004, 15.397, 18.366], [0.004, 11.543, 18.366], [1.921, 9.616, 18.366], [-1.914, 13.47, 18.366], [3.839, 15.397, 18.366], [5.757, 13.47, 18.366], [1.921, 17.324, 18.366], [1.921, 15.397, 20.329], [3.839, 13.47, 20.329], [5.757, 11.543, 20.329], [0.004, 13.47, 20.329], [1.921, 11.543, 20.329], [3.839, 9.616, 20.329], [-1.914, 11.543, 20.329], [0.004, 9.616, 20.329], [1.921, 7.689, 20.329]]}, "run_times": ["search of a film's placings with PET-MAD (76 atoms): 91 s on 16 vCPUs (AMD EPYC).", "r²SCAN+rVV10 relaxation of a slab, 5 runs (36 to 76 atoms): 41 to 431 s each on 16 vCPUs (AMD EPYC).", "r²SCAN+rVV10 levels of a slab (76 atoms): 61 s on 16 vCPUs (AMD EPYC)."]}